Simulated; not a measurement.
{"formula": "BeAl2SiN4", "space_group": "I-42m", "property": "point defect", "of": {"defect": "Al on Si's site"}, "method": {"name": "r²SCAN supercell at one k-point, searched from several starting structures in PBEsol, corrected for its size, and set against HSE06's band edges", "program": "VASP 6.6.1, with our DFT code for the band edges and the permittivity, and pydefect 0.10.1 for the correction", "known_error": "This sort of defect wasn't checked systematically, but donors' levels deeper than 0.1 eV were 0.4 eV from measured ones on average, and anion vacancies' 0.6 eV, and localised holes were up to 0.8 eV too deep; formation energies were 0.5 eV off for Schottky and Frenkel pairs, nearly all in halides, and a like calculation of neutral oxygen vacancies was 0.8 eV off."}, "notes": ["Charges from +3 to −1 were calculated, in a supercell of 96 atoms whose images lie 9.9 Å apart. There, at one mean-value k-point, away from Γ, VASP relaxed 16 defect structures with PBEsol, and then, with r²SCAN, the best at each charge that the defect held. A relaxation stops, often at its first step in the second functional, once it is predicted to gain under 4 meV more in the first or 8 meV in the second, and that gain is counted. One that runs out of steps may have up to 50 meV left. The size correction (after Kumagai and Oba) uses a static permittivity of 8.1 to 8.8 by axis.", "Aligned by the mean electrostatic potential, HSE06's valence-band top lies 0.69 eV below r²SCAN's, and its conduction-band bottom 0.03 eV below r²SCAN's, whose gap is 4.03 eV with the supercell's settings. Unless it is said below, a deep level stays put while those edges move, so its depth changes by that edge's shift.", "The remaining notes are on the crystal's structure and ground state.", "The gap in r²SCAN is typically 20 to 30% too narrow, by our tests."], "caution": "Some of these results are doubtful; see the notes after them.", "structure": {"cell": {"a": 4.22, "c": 8.446}, "sites": [["Be", "2a", 0, 0, 0], ["Al", "4d", 0, 0.5, 0.25], ["Si", "2b", 0, 0, 0.5], ["N", "8i", 0.2435, 0.2435, 0.3831]], "relaxed_in": "r²SCAN", "starting_structure": "a calculated one from the Alexandria database"}, "values": {"host_band_gap_eV": 4.69, "stable_charges": [0, -1], "further_charges_may_be_stable": true, "transition_levels": [{"charges": "0/-1", "above_valence_band_eV": 0.9, "below_conduction_band_eV": 3.79, "kind": "hole localised at the defect"}], "formation_energy_with_fermi_level_at_valence_band_top_eV": {"0": 2.65, "-1": 3.55}, "formation_energy_with_fermi_level_in_mid_gap_eV": 1.2, "growth_for_these_energies": {"favours_the_defect": "most", "chemical_potentials_from_elements_at_0_K_eV": {"Al": -2.23, "Si": -2.19}, "in_equilibrium_with": ["the phases into which the crystal would decompose, in its place", "N₂ gas at 1000 K and 1 bar", "solid AlN from the Materials Project", "solid BeSiN₂ from the Materials Project", "solid Be₃N₂ from the Materials Project"]}, "opposite_growth": {"chemical_potentials_from_elements_at_0_K_eV": {"Al": -1.02, "Si": 0.0}, "in_equilibrium_with": ["the phases into which the crystal would decompose, in its place", "elemental Si", "solid AlN from the Materials Project", "solid Si₃N₄ from the Materials Project"], "adds_to_formation_energy_eV": 0.98}, "unpaired_electrons": {"0": 1, "-1": 0}}, "ground_state": {"method": "r²SCAN", "program": "our DFT code", "energy_above_hull_meV_per_atom": 50, "magnetic_order": "none"}, "notes_on_the_results": {"notes": ["At the level (0/−1) the hole is localised on and around one N (one with 3 Al and 1 Be neighbours). Its energy is taken from the orbital that it empties, in the distorted cell with that orbital filled, since r²SCAN would spread it out, and moves with the valence-band top from r²SCAN to HSE06. In our tests holes that spread this far over their neighbours came out 0.2 to 0.3 eV too deep in a cell of the usual size. It isn't known whether the defect can turn positive, since no starting structure put a second hole into the first one's distortion.", "At a charge of −1, it has 4 N at 1.87 Å, where Si had 4 N at 1.76 Å. At a charge of 0 the defect has the localised hole. 32% of its orbital is on one N, with 22% in all on two more N nearby. The first N's bond to Be, of 1.75 Å, lengthens by 0.01 Å, and its 3 bonds to Al, of 1.83 to 1.87 Å, lengthen by between 0.03 and 0.08 Å.", "These energies put the crystal 50 meV per atom above its competing phases of other formulas, so it is taken as level with them, which narrows the chemical potentials' range or fixes them.", "The following capture's numbers are only for information, and aren't settled, since the carrier is loosely trapped, and in GaN such a one's emission came out 0.8 eV too low. At a charge of 0 the defect can capture an electron from the conduction-band bottom, which frees 3.79 eV. The atoms then move, by 0.6 amu^½ Å in mass-weighted distance, and give 0.45 eV to phonons, so the emission peaks at 3.34 eV. Of that relaxation, 0.21 eV is the correction for the cell's size, mostly for the ions' polarisation beyond it. The motion and its forces are only those within the cell. By the forces that set off that motion, the phonons' mean energy is 87 meV, and so the Huang–Rhys factor is 5.1. That makes the band 0.47 eV wide at half its height in the cold, and 0.48 eV at 300 K. The two states' parabolas cross 6.3 eV up, which is the classical barrier to capture without light. Any error in HSE06's gap passes into these energies.", "By this method a hole also traps itself in the perfect crystal, by 0.34 eV, so no more than the rest of its depth binds it to the defect.", "With the Fermi level at the valence-band top, the formation energy is 3.81 eV at a charge of +3 and 3.86 eV at +2. By these runs those charges are never stable, and in a larger cell the defect may not keep them.", "N₂ is taken as no richer than at 1000 K and 1 bar, and all else is at 0 K. With the Fermi level less than 1.14 eV below the conduction-band bottom its energy is below zero, so it would form until it had pushed the Fermi level back. No growth is in equilibrium with so unstable a crystal. Its own atoms' chemical potentials are on average 0.05 eV higher than those that are used, and one element's may be many times that, which would shift the formation energies, but not the levels.", "Only the nearest neighbours are listed, so longer bonds may be left out. HSE06 often makes so wide a gap too narrow, by a few tenths of an eV or, in the widest, by over 2 eV, so levels may lie further from one edge or both than is given, and one just inside the true gap may be missed. The edges' error also passes into the formation energies of charged states, and of those with a shallow or localised carrier."]}, "run_times": {"this_property": ["Our DFT code, r²SCAN single point (8 atoms, 128 k-points): 5 s on 4 vCPUs (Intel Xeon 6975P-C).", "Our DFT code, HSE06 single point with band energies (8 atoms, 75 k-points, bands at 1 k-point): 6 s on 16 vCPUs (Intel Xeon Platinum 8488C).", "Our DFT code, r²SCAN single point with band energies (8 atoms, 245 k-points, bands at 4 k-points): 7 s on 4 vCPUs (Intel Xeon Platinum 8259CL).", "Our DFT code, r²SCAN DFPT Γ-point phonons, permittivity and Born charges with their ground state (8 atoms, 128 k-points, further k-points of its own for the field's response): 20 s on 4 vCPUs (Intel Xeon Platinum 8124M).", "pydefect, finite-size charge corrections, 25 runs: 2 to 4 s each on 4 vCPUs, summing to 58 s.", "Its runs, timed or not, include those on the perfect crystal, and any on an element, but not those behind its hull of competing phases."]}}